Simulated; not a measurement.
{"formula": "Mg4MnRh5", "space_group": "P4/mmm", "property": "relaxed structure and formation energy", "method": {"name": "r²SCAN", "program": "dft", "known_error": "On magnetic metals in our tests, it missed measured formation enthalpies by 0.08 eV per atom and volumes by 2% on average. Its competing phases and elements may have used any of our builds. Put on one zero, their energies agreed within 0.13 meV per atom in nine of ten, but about one magnetic run in fifty ended in another state."}, "notes": ["A learned potential took the relaxation's first steps, and DFT finished it. No distortion of lower symmetry was looked for, except any that an order of spins or orbitals brings, so the crystal may be unstable against one.", "The hull is built from a list of measured and predicted phases of these elements, in the same method. Most of those were relaxed by a learned potential and then loosely by DFT, which in a few left the potential's cell as it was.", "In our tests the cohesive energies of 22 transition metals missed by 0.4 eV per atom on average, and a compound carries its elements' errors in proportion.", "The states at the Fermi level are averaged over about 0.1 eV.", "A label such as Mg1 counts that element's sites, in the structure's order.", "The formation energy is relative to hcp Mg, antiferromagnetic δ-Mn (lower in r²SCAN than its usual form) and fcc Rh.", "Our list of phases has no other structure of this formula, so none was compared.", "r²SCAN can give a metal moments that are too large, or that the real one lacks, and can choose the wrong order."], "caution": "Some of these results are doubtful; see the notes after them.", "structure": {"cell": {"a": 3.073, "c": 15.414}, "sites": [["Mg", "2g", 0, 0, 0.1988], ["Mg", "2g", 0, 0, 0.3994], ["Mn", "1a", 0, 0, 0], ["Rh", "1d", 0.5, 0.5, 0.5], ["Rh", "2h", 0.5, 0.5, 0.0948], ["Rh", "2h", 0.5, 0.5, 0.2986]], "relaxed_in": "r²SCAN", "before_relaxation": {"source": "a calculated one from the Alexandria database", "space_group": "P4/mmm", "cell": {"a": 3.097, "c": 15.519}, "sites": [["Mg", "2g", 0, 0, 0.1987], ["Mg", "2g", 0, 0, 0.3989], ["Mn", "1a", 0, 0, 0], ["Rh", "1d", 0.5, 0.5, 0.5], ["Rh", "2h", 0.5, 0.5, 0.0923], ["Rh", "2h", 0.5, 0.5, 0.2974]]}}, "values": {"formation_energy_eV_per_atom": -0.467, "energy_above_hull_meV_per_atom": 6, "cohesive_energy_eV_per_atom": 4.19, "band_gap_eV": 0.0, "states_at_fermi_level_per_eV_per_atom": 0.49, "unenhanced_sommerfeld_coefficient_mJ_per_K2_per_mol_of_atoms": 1.16, "density_g_per_cm3": 7.61, "volume_Å3_per_atom": 14.55, "magnetic_order": "antiferromagnetic", "kind_of_order_is_decided_in_this_method": true, "net_moment_μB_per_formula_unit": 0.0, "dimensions_of_bonding": 3, "is_polar": false, "nearest_neighbours_Å": {"Mn–Rh": 2.62, "Mg–Rh": 2.66}, "neighbours": {"Mg1": "8 Rh (4 at 2.66 and 4 at 2.70 Å), 1 Mn at 3.06 Å and 5 Mg (4 at 3.07 and 1 at 3.09 Å)", "Mg2": "8 Rh at 2.67 Å and 6 Mg (4 at 3.07, 1 at 3.09 and 1 at 3.10 Å)", "Mn": "8 Rh at 2.62 Å, 2 Mg at 3.06 Å and 4 Mn at 3.07 Å", "Rh1": "8 Mg at 2.67 Å and 6 Rh (4 at 3.07 and 2 at 3.10 Å)", "Rh2": "4 Mn at 2.62 Å, 4 Mg at 2.70 Å and 6 Rh (1 at 2.92, 4 at 3.07 and 1 at 3.14 Å)", "Rh3": "8 Mg (4 at 2.66 and 4 at 2.67 Å) and 6 Rh (4 at 3.07, 1 at 3.10 and 1 at 3.14 Å)"}, "lowest_mixture_of_other_formulas": [{"formula": "Mg5MnRh6", "space_group": "Cmmm", "share_of_atoms": 0.8, "formation_energy_eV_per_atom": -0.473, "structure_is_from": "Alexandria"}, {"formula": "Mg2MnRh3", "space_group": "Cmmm", "share_of_atoms": 0.2, "formation_energy_eV_per_atom": -0.474, "structure_is_by_analogy": true}], "energy_above_that_mixture_meV_per_atom": 6}, "notes_on_the_results": {"notes": ["In its magnetic order, a distortion shifts atoms by up to 0.02 Å, which is averaged out in the structure that is given."]}, "run_times": {"relaxation_and_ground_state": ["The learned potential PET-OMat, first guess at the structure, which DFT may not use (10 atoms): 12 s on 4 vCPUs (AMD EPYC).", "r²SCAN single point, 6 runs (10 atoms, spin-polarised): from 10 s (64 k-points) to 35 s (576 k-points) on 4 vCPUs (AMD EPYC), summing to 2.2 min.", "r²SCAN single point, 9 runs (spin-polarised): from 11 s (20 atoms, 200 k-points, light settings) to 67 s (40 atoms, 128 k-points, light settings) on 16 vCPUs (AMD EPYC), summing to 4.3 min.", "r²SCAN relaxation, 5 runs (spin-polarised): from 14 s (10 atoms, 288 k-points, 5 steps) to 88 s (40 atoms, 144 k-points, 4 steps) on 16 vCPUs (AMD EPYC), summing to 3.4 min.", "r²SCAN single point with band energies (40 atoms, 144 k-points, bands at 114 k-points, spin-polarised): 3.0 min on 16 vCPUs (AMD EPYC).", "Together these used 3.0 vCPU-hours."]}}